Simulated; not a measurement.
{"formula": "Cs2RhAgH6", "space_group": "P-3m1", "property": "spin–orbit splittings at the band edges", "method": {"name": "r²SCAN with spin–orbit coupling", "program": "dft", "known_error": "In our tests on 11 semiconductors with no atom heavier than tellurium, r²SCAN's split-off energies were typically 5% under the measured ones (in Carrier and Wei, arXiv:cond-mat/0403409), while its gaps are usually too narrow, and its spin splittings have had only one test against measurement (Sakano et al., arXiv:1205.3005)."}, "notes": ["The bands, and so the gap, were made self-consistent with spin–orbit coupling, with no atom moved.", "The crystal has an inversion, which with time reversal keeps every level twofold, so no band's spins are split.", "The remaining notes are on the crystal's structure and ground state.", "The gap in r²SCAN is typically 20 to 30% too narrow, by our tests."], "structure": {"cell": {"a": 6.267, "c": 5.307}, "sites": [["Cs", "2d", "1/3", "2/3", 0.2577], ["Rh", "1a", 0, 0, 0], ["Ag", "1b", 0, 0, 0.5], ["H", "6i", 0.1272, 0.8728, 0.8217]], "relaxed_in": "r²SCAN", "starting_structure": "a calculated one from the Alexandria database"}, "values": {"r²SCAN_gap_without_the_coupling_eV": 3.03, "r²SCAN_gap_with_the_coupling_eV": 3.0, "valence_top_at": "L", "conduction_bottom_at": "L", "valence_spin_splitting_meV": 0, "valence_spin_splitting_coefficient_α_eV_Å": 0, "conduction_spin_splitting_meV": 0, "conduction_spin_splitting_coefficient_α_eV_Å": 0}, "ground_state": {"method": "r²SCAN", "program": "dft", "energy_above_hull_meV_per_atom": 0, "magnetic_order": "none"}, "notes_on_the_results": {"notes": ["Without the coupling, neither edge is a threefold level that lies clear of the other bands, so no split-off energy is given."]}, "run_times": {"this_property": ["r²SCAN+SOC single point with band energies (10 atoms, 80 k-points, with a search for the band edges over many further k-points): 5 s on 16 vCPUs (AMD EPYC)."]}}